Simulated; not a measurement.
{"formula": "GdPtP", "space_group": "P-6m2", "property": "plasma frequency and Fermi velocity", "method": {"name": "r²SCAN", "program": "The DFT code and BoltzTraP2 26.3.1", "known_error": "In our tests on 28 metals, its plasma frequencies missed the measured ones by 13% in the median and were mostly too high, most of all in the magnets Fe and FeSn, at 1.7 and 2.6 times the measured."}, "notes": ["BoltzTraP2 interpolated the bands from 270 irreducible k-points. The sums over the Fermi surface are at 300 K, without spin–orbit coupling. The plasma frequency is Drude's, unscreened. All electrons are taken to have one mean free path λ, which isn't calculated. Correlations that make electrons heavier are left out.", "These are the figures of the magnetic order that is given, and can change much with that order.", "The remaining notes are on the crystal's structure and ground state.", "r²SCAN can choose the wrong magnetic order in a metal."], "structure": {"cell": {"a": 4.125, "c": 3.955}, "sites": [["Gd", "1a", 0, 0, 0], ["Pt", "1d", "1/3", "2/3", 0.5], ["P", "1f", "2/3", "1/3", 0.5]], "relaxed_in": "r²SCAN", "starting_structure": "a calculated one from the Materials Project"}, "values": {"plasma_frequency_eV": 3.71, "rms_fermi_velocity_1e5_m_per_s": 6.15, "resistivity_times_mean_free_path_1e-16_ohm_m2": 24.0, "lowest_plasma_frequency_eV": 3.38, "highest_plasma_frequency_eV": 3.87, "resistivity_times_mean_free_path_along_best_axis_1e-16_ohm_m2": 23.6, "resistivity_times_mean_free_path_along_worst_axis_1e-16_ohm_m2": 25.0, "spin_polarisation_of_current_percent": 31}, "ground_state": {"method": "r²SCAN", "program": "dft", "energy_above_hull_meV_per_atom": 0, "magnetic_order": "ferromagnetic"}, "notes_on_the_results": {"notes": ["The plasma frequency is 3.87 eV in the ab plane and 3.38 along c, with a root mean square of 3.71.", "The resistivity times λ is 23.6 × 10⁻¹⁶ Ω m² in the ab plane and 25.0 along c, with a harmonic mean of 24.0.", "The mean plasma frequency is 3.00 eV for the majority spin and 2.18 eV for the minority spin, which add in squares. In these sums the two spins have 0.16 and 0.11 states per eV and atom, with root-mean-square velocities of 6.50 and 5.61 × 10⁵ m/s. With one relaxation time, the current's spin polarisation is 31%, in favour of the majority spin."]}, "run_times": {"this_property": ["r²SCAN single point with band energies (3 atoms, 18×18×18 k-mesh, bands at 112 k-points, spin-polarised): 36 s on 4 vCPUs (AMD EPYC).", "r²SCAN single point with band energies, 2 runs (3 atoms, 18×18×18 k-mesh, spin-polarised): 14 s (bands at 270 k-points) and 18 s (bands at 320 k-points) on 16 vCPUs (AMD EPYC).", "BoltzTraP2, band interpolation and Boltzmann transport, 2 runs (3 atoms, 6 bands): 10 s (112 irreducible k-points) and 10 s (270 irreducible k-points) on 4 vCPUs (Intel Xeon).", "Together these used 12 vCPU-minutes."]}}